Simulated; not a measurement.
{"series": "dissociative adsorption, as the cover of the other sites changes (reaction: SbH₃(g) → SbH₂* + H*; crystal: Si; face: (001)-2×1; at neighbouring atoms of two dimers in one row (bare Si and bare Si))", "what_changes": "the cover of the other sites", "about": "These values are gathered from the members' own records, and the series may have further members that aren't given here. A pair of members is compared in the methods that have both. The methods disagree on it if two put it in opposite orders, each by more than any stated margin, and it's otherwise too close to tell if one is within that margin. Signs are counted likewise. A percentage is null where the mean size is within the margin. Agreement between methods doesn't show that they're right.", "quantities": [{"quantity": "the largest rise on the whole way from the reactants to the products, any desorption included, in eV", "methods_and_checks": ["Plane-wave PAW DFT on slabs in the DFT code, with no zero-point terms. A learned potential proposed the structures, r²SCAN+rVV10 converged them, and any other method is a single point on those. This sort of step missed our check against measurements. Against 3 measured activation energies of hydrides' and HCl's sticking on Si(001) and Ge(001), with zero-point terms added and the lowest of our mechanisms for each, r²SCAN+rVV10 was off by 0.33 eV on average (98% of their mean size), and too low in each. On the same structures the error was 0.26 eV (77%) in HSE06-D3(BJ), 0.21 eV (62%) in rev-vdW-DF2, 0.19 eV (57%) in RPBE. An apparent activation energy of sticking is only a rough measure of the saddle's energy from the gas. RPBE has no dispersion term, so can put a state that dispersion binds, as it does a large adsorbed molecule, far too high. The methods' agreement is therefore also counted without it."], "members": [{"member": "H", "note": "No saddle was found.", "r²SCAN+rVV10": 0.0}, {"member": "none", "note": "Its own record lists a doubt.", "r²SCAN+rVV10": 0.39, "HSE06-D3(BJ)": 0.53, "rev-vdW-DF2": 0.29, "RPBE": 0.29}]}, {"quantity": "the reaction energy, in eV", "methods_and_checks": ["Plane-wave PAW DFT on slabs in the DFT code, with no zero-point terms. A learned potential proposed the structures, r²SCAN+rVV10 converged them, and any other method is a single point on those. This sort of step missed our check against measurements. Against 3 measured activation energies of hydrides' and HCl's sticking on Si(001) and Ge(001), with zero-point terms added and the lowest of our mechanisms for each, r²SCAN+rVV10 was off by 0.33 eV on average (98% of their mean size), and too low in each. On the same structures the error was 0.26 eV (77%) in HSE06-D3(BJ), 0.21 eV (62%) in rev-vdW-DF2, 0.19 eV (57%) in RPBE. An apparent activation energy of sticking is only a rough measure of the saddle's energy from the gas. RPBE has no dispersion term, so can put a state that dispersion binds, as it does a large adsorbed molecule, far too high. The methods' agreement is therefore also counted without it."], "members": [{"member": "H", "r²SCAN+rVV10": -2.86, "HSE06-D3(BJ)": -3.04, "rev-vdW-DF2": -2.82, "RPBE": -2.36, "ωB97M-V": -3.21}, {"member": "none", "note": "Its own record lists a doubt.", "r²SCAN+rVV10": -2.53, "HSE06-D3(BJ)": -2.61, "rev-vdW-DF2": -2.11, "RPBE": -1.67}], "agreement": {"margin": 0.03, "all methods but RPBE": {"on_each_member's_sign": {"agree": 2, "disagree": 0}, "on_each_pair's_order": {"agree": 1, "disagree": 0}}, "all methods": {"on_each_member's_sign": {"agree": 2, "disagree": 0}, "on_each_pair's_order": {"agree": 1, "disagree": 0}}, "HSE06-D3(BJ) against r²SCAN+rVV10": {"on_each_member's_sign": {"agree": 2, "disagree": 0}, "on_each_pair's_order": {"agree": 1, "disagree": 0}, "mean_difference": -0.13, "mean_absolute_difference_as_percent_of_the_mean_size": 4.8, "mean_absolute_difference_in_changes_between_members_as_percent_of_their_mean_size": 30.3}, "rev-vdW-DF2 against r²SCAN+rVV10": {"on_each_member's_sign": {"agree": 2, "disagree": 0}, "on_each_pair's_order": {"agree": 1, "disagree": 0}, "mean_difference": 0.23, "mean_absolute_difference_as_percent_of_the_mean_size": 8.5, "mean_absolute_difference_in_changes_between_members_as_percent_of_their_mean_size": 115.2}, "RPBE against r²SCAN+rVV10": {"on_each_member's_sign": {"agree": 2, "disagree": 0}, "on_each_pair's_order": {"agree": 1, "disagree": 0}, "mean_difference": 0.68, "mean_absolute_difference_as_percent_of_the_mean_size": 25.2, "mean_absolute_difference_in_changes_between_members_as_percent_of_their_mean_size": 109.1}}}]}